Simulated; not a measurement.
{"formula": "U2Ga3Al", "space_group": "P6_3/mmc", "property": "magnetic ground state among collinear orders", "method": {"name": "r²SCAN", "program": "dft", "known_error": "On compounds of Ce, Yb and the actinides in our tests, it told rightly whether a magnet has a net moment or is an antiferromagnet in 29 of 41, and gave moments to 30 of 43 that have no magnetic order. Its competing phases and elements may have used any of our builds. Put on one zero, their energies agreed within 0.13 meV per atom in nine of ten, but about one magnetic run in fifty ended in another state."}, "notes": ["The moments are spins alone, and a site's is that within a sphere whose radius is about 0.4 of its atom's shortest bond.", "The values with spin–orbit coupling rest on a further run, with no atom moved and the spins started along c. All the others leave it out. A small change in an actinide's spin doesn't show that the coupling matters little.", "A partly filled 5f shell has several states in r²SCAN, and a calculation can end in one that is up to 0.1 eV per atom above the lowest, with another gap and another ranking of the magnetic orders. In our tests, r²SCAN's volumes for metals with moments on uranium ran from 4% too small to 7% too large.", "The moments on uranium are the spins alone, without the orbital moment, which opposes the spin and is usually as large or larger. The real moments on uranium, and their order, may be quite different, and in many such metals they vanish.", "The fillings of the 5f orbitals in these states weren't compared, so some of the difference between them may not be a coupling of the spins.", "DFT can miss strong correlation in the 5f bands of uranium, so the real states at the Fermi level may be quite different.", "r²SCAN can give a metal moments that are too large, or that the real one lacks, and can choose the wrong order."], "caution": "Some of these results are doubtful; see the notes after them.", "structure": {"cell": {"a": 5.681, "c": 8.201}, "sites": [["U", "4f", "1/3", "2/3", 0.0916], ["Ga", "6h", 0.8231, 0.6462, 0.25], ["Al", "2a", 0, 0, 0]], "relaxed_in": "r²SCAN", "starting_structure": "a calculated one from the Alexandria database"}, "values": {"magnetic_order": "antiferromagnetic", "kind_of_order_is_decided_in_this_method": true, "net_moment_μB_per_formula_unit": 0.0, "site_moments_μB": {"U": [1.8, -1.8]}, "with_spin_orbit": {"sizes_of_spin_moments_μB": {"U": 1.64}}, "without_it_on_the_same_k_points": {"sizes_of_spin_moments_μB": {"U": 1.81}}, "list_of_orders": [{"order": "the ground state's order (spins opposed in all of the U–U pairs at 2.59 Å and all at 3.60 Å)", "energy_meV_per_magnetic_atom": -78}, {"order": "spins opposed in half of the U–U pairs at 2.59 Å and half at 3.60 Å", "energy_meV_per_magnetic_atom": -34}, {"order": "spins opposed in all of the U–U pairs at 2.59 Å and 2/3 at 3.60 Å", "energy_meV_per_magnetic_atom": -22}, {"order": "spins opposed in all of the U–U pairs at 2.59 Å and none at 3.60 Å", "energy_meV_per_magnetic_atom": -10.8}, {"order": "parallel spins", "energy_meV_per_magnetic_atom": 0}]}, "ground_state": {"method": "r²SCAN", "program": "dft", "energy_above_hull_meV_per_atom": 19}, "notes_on_the_results": {"notes": ["By their coarse meshes of k-points, the list's energies can be several meV off.", "Spins are opposed in all of the U–U pairs at 2.60 Å and in all at 3.61 Å. The spins form alternating (001) layers, 1.5 to 2.6 Å apart.", "This is the lowest state found from 11 collinear starts. The list's distances and energies, per U, are from rougher runs with fewer k-points, on the structure relaxed from parallel spins. With the two compared states relaxed and with the full k-points, this state lies 98 meV per U below parallel spins. The list leaves out further states, from −4.9 up."]}}